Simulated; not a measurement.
{"formula": "Cd5OS4", "space_group": "I-4m2", "property": "lattice thermal conductivity", "of": {"temperature_K": 300}, "method": {"name": "the phonons' Boltzmann equation with three-phonon, four-phonon and isotope scattering, and wave-like tunnelling between branches, on forces from r²SCAN", "program": "The DFT code, phono3py 4.13 and FourPhonon 1.3, with our own scripts for the force constants", "known_error": "In our test of r²SCAN near 300 K on 44 crystals that are bonded in three dimensions, it lay typically 13% above single crystals' measured values and 50% above polycrystals', and one in ten was off by a factor of 2."}, "notes": ["The crystal is taken as perfectly ordered, and any mixing of its elements on one kind of site, as in a solid solution, would usually lower the conductivity, and greatly if their masses differ widely.", "The conductivity is a mean over directions, for the perfect lattice as it is at 0 K, whether or not that survives to this temperature.", "The force constants were fitted to the forces in 128 randomly displaced supercells, with Born charges found by perturbation theory with r²SCAN.", "The strongest bonds set the cubic forces' share, which says little of a loosely held atom.", "The carriers' medians are weighted by the heat that each mode carries, and that of the free path needn't be the product of the other two. These medians follow whichever modes still carry the heat, so more scattering can raise them.", "Branches are counted from the lowest at each wavevector.", "The phonons' mesh has 1,014 wavevectors, and a listed mode's share of the heat is that of all its equivalent wavevectors together. The modes nearest Γ also stand for the longer waves that the mesh misses, so their shares, and those of the lowest frequencies, depend on the mesh. The four-phonon rates are sampled at random, so the lifetime and share of a mode that is scattered mostly that way can be far off.", "Tunnelling between branches is in the conductivity, and is left out of the shares of the heat and of the medians.", "The grains' walls are taken to scatter every phonon. The values by axis within one grain have the bulk crystal's tunnelling.", "An element's sites are numbered in the order in which the structure lists them.", "Wavevectors q are in the reciprocal axes of the conventional cell.", "The remaining notes are on the crystal's structure and ground state.", "The gap of an oxide of Zn, Cd, In or tetravalent Sn in r²SCAN is often half the real one."], "caution": "Some of these results are doubtful; see the notes after them.", "structure": {"cell": {"a": 4.093, "c": 27.639}, "sites": [["Cd", "2a", 0, 0, 0], ["Cd", "4e", 0, 0, 0.2165], ["Cd", "4e", 0, 0, 0.3913], ["O", "2c", 0, 0.5, 0.25], ["S", "4f", 0, 0.5, 0.0543], ["S", "4f", 0, 0.5, 0.6627]], "relaxed_in": "r²SCAN", "starting_structure": "a calculated one, made by putting other elements into a structure from the Materials Project or the Crystallography Open Database and relaxing it with the learned potential PET-OMat"}, "values": {"conductivity_W_per_m_K": 5.9, "conductivity_by_axis_W_per_m_K": {"a": 6.7, "b": 6.7, "c": 4.4}, "isotopically_pure_conductivity_W_per_m_K": 6.1, "conductivity_in_100_nm_grains_W_per_m_K": 3.4, "conductivity_by_axis_within_one_100_nm_grain_W_per_m_K": {"a": 4.1, "b": 4.1, "c": 2.0}, "frequency_below_which_heat_is_carried_in_100_nm_grains_cm-1": {"50%": 49, "90%": 118}, "percent_of_heat_by_the_lowest_three_branches_in_100_nm_grains": 37, "lattice_thermal_diffusivity_mm2_per_s": 3.6, "isochoric_heat_capacity_MJ_per_m3_K": 1.64, "heat_carriers": {"median_free_path_nm": 68, "median_speed_km_per_s": 1.8, "median_lifetime_ps": 35, "percent_of_heat_capacity_that_carries_half_the_heat": 1.3}, "frequency_below_which_heat_is_carried_cm-1": {"50%": 37, "90%": 88}, "percent_of_heat_by_frequency_cm-1": {"0 to 20": 20, "20 to 40": 35, "40 to 60": 24, "60 to 80": 10, "80 to 100": 3, "100 to 120": 3, "120 to 140": 2, "over 140": 3}, "percent_of_heat_by_branch": {"1": 14, "2": 20, "3": 21, "4": 9, "5": 6, "6": 3, "7 to 30": 27}, "modes_that_carry_the_most_heat": [{"branch": 3, "at": "q = (1/13, 0, 1/3)", "equivalent_wavevectors": 8, "frequency_cm-1": 35, "speed_km_per_s": 4.3, "lifetime_ps": 61, "percent_of_heat": 4.5}, {"branch": 3, "at": "q = (1/13, 0, 0)", "equivalent_wavevectors": 4, "frequency_cm-1": 28, "speed_km_per_s": 4.3, "lifetime_ps": 86, "percent_of_heat": 4.1}, {"branch": 2, "at": "q = (1/13, 0, 0)", "equivalent_wavevectors": 4, "frequency_cm-1": 15, "speed_km_per_s": 2.3, "lifetime_ps": 270, "percent_of_heat": 3.7}, {"branch": 3, "at": "q = (0, 0, 1/3)", "equivalent_wavevectors": 2, "frequency_cm-1": 15, "speed_km_per_s": 3.7, "lifetime_ps": 290, "percent_of_heat": 2.7}, {"branch": 2, "at": "q = (1/13, 1/13, 1/3)", "equivalent_wavevectors": 8, "frequency_cm-1": 23, "speed_km_per_s": 2.3, "lifetime_ps": 110, "percent_of_heat": 2.0}, {"branch": 4, "at": "q = (1/13, 1/13, 1/3)", "equivalent_wavevectors": 8, "frequency_cm-1": 40, "speed_km_per_s": 3.5, "lifetime_ps": 42, "percent_of_heat": 1.8}, {"branch": 2, "at": "q = (1/13, 0, 1/3)", "equivalent_wavevectors": 8, "frequency_cm-1": 12, "speed_km_per_s": 1.6, "lifetime_ps": 160, "percent_of_heat": 1.8}, {"branch": 1, "at": "q = (1/13, 0, 1/3)", "equivalent_wavevectors": 8, "frequency_cm-1": 11, "speed_km_per_s": 1.8, "lifetime_ps": 140, "percent_of_heat": 1.8}], "heat_capacity_weighted_anharmonic_linewidth_percent_of_frequency": 1.3, "cubic_forces_at_classical_thermal_displacements_percent_of_harmonic": 24, "four_phonon_percent_of_heat_carrying_phonons_scattering": 30, "tunnelling_percent_of_conductivity": 2}, "ground_state": {"method": "r²SCAN", "program": "dft", "energy_above_hull_meV_per_atom": 48, "magnetic_order": "none"}, "notes_on_the_results": {"notes": ["The conductivity would be 52% higher without four-phonon scattering, and 2% lower in the relaxation-time approximation.", "Our own correction for the longest sound waves, which phono3py's mesh samples poorly, gives 10% of the conductivity.", "Tunnelling isn't calculated again for the mean values without four-phonon scattering, with one isotope of each element and in grains, but is held at 0.12 W/(m K).", "By the fitted force constants, the lowest optical mode at Γ is 38 cm⁻¹, moving the atoms mostly perpendicular to c, with 85% of its kinetic energy on Cd (47% on Cd2 and 22% on Cd1) and 13% on S; and the lowest mode of the waves that double the cell, at the zone-boundary point q = (0, 0, 1), is 23 cm⁻¹, moving the atoms mostly perpendicular to c, with 81% of its kinetic energy on Cd (35% on Cd3 and 24% on Cd2) and 18% on S (13% on S1). Under 40 cm⁻¹ the fit can be off by tens of cm⁻¹, and can hide a weak instability.", "The fitted force constants give no imaginary phonon.", "Its harmonic spectrum, by frozen waves, leaves it unsettled whether any mode is imaginary."]}, "run_times": {"this_property": ["Drawing of randomly displaced supercells: 2 s on 4 vCPUs (AMD EPYC).", "r²SCAN single point, 102 runs: from 9 s (40 atoms, 2×2×2 k-mesh) to 31 s (50 atoms, 18 k-points) on 16 vCPUs (AMD EPYC), summing to 28 min.", "r²SCAN single point, 30 runs: from 24 s to 40 s (both of those: 50 atoms, 4 k-points) on 4 vCPUs (AMD EPYC), summing to 16 min.", "r²SCAN DFPT permittivity and Born charges with their ground state (10 atoms, 128 k-points, further k-points of its own for the field's response): 92 s on 16 vCPUs (AMD EPYC).", "phono3py and FourPhonon, phonon Boltzmann transport with three-phonon scattering and randomly sampled four-phonon processes, after a fit of force constants to given forces (10 atoms, 1,014 three-phonon q-points): 5.5 min on 16 vCPUs (Intel Xeon).", "Together these used 10 vCPU-hours."]}}